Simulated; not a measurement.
{"material": "amorphous SiO₂/largely crystalline HfO₂ with an oxide layer of 75% Be and 25% In", "family": "dipole layers between amorphous silica and largely crystalline hafnia", "design": {"dopant": "In", "codopant": "Be", "share": 75}, "added_cations_1e14_per_cm2": {"Be": 5.44, "In": 1.81}, "method": "Learned potentials made this structure. NEP89 quenched the two films, and PET-MAD relaxed them, and then, with every mass set to 25 u, melted the middle of the stack at 5000 K, held it at 3200 K for 4.5 ps, cooled it to 1400 K in 9 ps and then to 100 K, and relaxed it. r²SCAN at 500 eV (PAW, Γ point, dipole correction) then relaxed it for up to 12 steps, towards 0.12 eV/Å. Atoms tagged 0 stayed where the potentials put them, and those tagged 2 moved as one body. The undoped stacks' and crystalline oxides' values were calculated beforehand in the DFT code, with the same PAW files. A threshold shift is the vacuum step of a blank, which is the same stack with a layer of HfO₂, less this stack's.", "check_against_measurements": "This method missed its check: for six elements, differences between mean shifts were 0.32 V off, where 0.25 was allowed and predicting no change gives 0.44. That supports a large change's direction, and not its size. The other quantities are unchecked. No measured shift was compared for Be. No measured shift was compared for In.", "limits": "There is no silicon channel, gate metal or fixed charge, and the layer was put at the interface by hand. The potentials have no explicit long-range electrostatics. PET-MAD's energies favour large dipoles more than r²SCAN's do, so it probably exaggerates differences between layers. The slab's free faces can set its gap. The melt's height is fixed by an assumed volume for each oxide, which the added thickness mostly repeats.", "note": "This is one small glass. Its step scatters from glass to glass by 0.6 to 1.2 V, depending on the layer, so only the mean of many is a prediction. A state's shares are as the DFT code divides it among the atoms, and another division would give other shares.", "zero_of_the_shifts": "The blank only adds HfO₂ to HfO₂, which should shift nothing, yet its vacuum step lies 0.26 ± 0.05 V from that of the stack with no layer, for an unknown cause. So the zero of these shifts is unsure by about that much, and those from the blank were mostly more negative than the measured ones.", "threshold_shift_of_all_cells_V": {"mean": 0.143, "standard_error": 0.076, "cells": 128, "mean_from_the_stack_with_no_layer": 0.407}, "r2SCAN": {"vacuum_step_hafnia_less_silica_eV": -0.515, "slab_gap_eV": 3.575, "highest_filled_state_shares": {"O": 0.93, "Si": 0.0, "Hf": 0.01, "Be": 0.03, "In": 0.03}, "lowest_empty_state_shares": {"O": 0.56, "Si": 0.08, "Hf": 0.04, "Be": 0.05, "In": 0.27}, "threshold_shift_V": -1.125, "largest_force_left_eV_per_angstrom": 0.412, "dopants": {"Be": {"effective_coordination_number": 2.99, "oxygen_bond_angstrom": 1.566, "share_of_its_oxygens_on_Si": 0.56, "share_of_its_oxygens_on_Hf": 0.44}, "In": {"effective_coordination_number": 4.82, "oxygen_bond_angstrom": 2.121, "share_of_its_oxygens_on_Si": 0.36, "share_of_its_oxygens_on_Hf": 0.55}}, "Si_O_Si_bridges": 42, "oxygens_on_one_Si": 12, "O_O_bonds": 0}, "HSE06_on_that_structure": {"vacuum_step_hafnia_less_silica_eV": -0.649, "slab_gap_eV": 4.705}, "structure_from_the_learned_potentials": {"cell_angstrom": [10.5, 10.5, 28.0], "elements": "O O Si O Si O Si O O O O Si O Si O O Si O O O O O O Si O O O O Si O O O Si Si Si O O Si O O Si O Si O O Si Si O O Si O Si Si O Si Si O O O O O O O O O O O Si O O Si Si O O Hf Hf O O O Hf Hf O O O O Hf Hf O Hf O Hf Hf O O O O O O O Hf Hf O O O O O O O O O Hf Hf O O O Hf Hf O O Hf O Hf O O O O Hf O Hf Hf O Hf Hf O O O O O Hf O Hf O O O Be In O In O Be Be O O O O Be Be O O Be O", "tags": "00001100111011010101000000110000100001011011001110101111010001100100101011122122111212212221211121221111211112211212122221222111222112221212122111111111111111111", "positions_angstrom": [[2.664, 7.051, 7.526], [5.564, 3.476, 7.997], [6.219, 0.589, 7.027], [2.446, 10.055, 8.937], [5.584, 2.352, 11.412], [0.197, 10.228, 10.183], [6.163, 3.412, 6.496], [1.375, 8.033, 5.493], [4.295, 7.433, 14.198], [6.506, 6.712, 9.977], [10.318, 7.107, 12.262], [8.824, 4.387, 7.314], [5.349, 5.495, 11.844], [7.779, 8.138, 14.149], [7.292, 1.156, 8.139], [0.85, 5.352, 10.728], [5.41, 6.345, 6.003], [3.986, 6.948, 9.955], [6.736, 7.254, 5.694], [8.759, 1.713, 10.459], [0.376, 8.959, 7.744], [8.032, 5.595, 7.994], [9.531, 3.603, 8.555], [0.558, 3.048, 8.577], [3.46, 4.846, 8.575], [6.916, 9.828, 6.292], [4.66, 2.014, 12.629], [6.84, 3.22, 11.911], [0.179, 8.973, 6.146], [4.008, 6.889, 5.309], [3.392, 2.081, 8.597], [5.607, 4.732, 5.679], [1.3, 3.926, 11.365], [7.649, 8.38, 6.484], [3.836, 6.4, 8.453], [9.908, 4.815, 6.174], [5.872, 1.86, 6.03], [1.093, 6.874, 11.259], [5.21, 6.528, 7.602], [1.23, 7.875, 9.994], [9.412, 0.223, 10.991], [7.77, 8.082, 8.095], [5.265, 6.932, 10.972], [8.959, 6.902, 10.189], [9.162, 8.438, 5.847], [3.307, 0.58, 7.975], [7.825, 6.808, 9.055], [9.557, 0.47, 12.569], [0.429, 3.285, 12.607], [0.934, 4.253, 6.068], [4.687, 3.432, 10.456], [4.21, 3.451, 8.861], [7.488, 0.888, 9.73], [6.468, 9.122, 14.018], [1.049, 9.261, 9.195], [5.064, 8.622, 13.457], [0.987, 2.714, 5.447], [6.052, 1.174, 10.431], [1.383, 4.032, 7.598], [1.86, 5.415, 5.435], [4.829, 0.07, 7.723], [1.147, 2.931, 10.071], [8.089, 9.966, 10.297], [2.594, 0.757, 6.52], [7.766, 3.491, 6.515], [4.673, 8.716, 16.821], [0.278, 0.039, 5.639], [2.464, 6.873, 5.906], [5.193, 8.256, 11.857], [0.528, 1.597, 7.828], [8.848, 6.61, 11.806], [1.073, 1.298, 6.298], [5.124, 5.592, 16.915], [9.121, 8.902, 14.358], [8.955, 5.268, 18.596], [2.387, 8.805, 22.27], [0.917, 8.808, 20.877], [2.636, 3.878, 17.893], [8.888, 8.816, 20.67], [2.389, 1.803, 22.27], [8.703, 8.648, 18.57], [7.048, 9.158, 17.68], [7.698, 6.794, 18.216], [1.242, 0.056, 22.691], [2.266, 1.638, 13.947], [2.388, 5.301, 22.268], [10.305, 3.554, 21.155], [2.547, 6.799, 18.25], [7.642, 5.306, 22.254], [3.686, 7.053, 22.64], [5.051, 7.055, 21.164], [3.564, 1.976, 18.401], [3.685, 0.054, 22.645], [7.669, 3.832, 18.418], [8.281, 2.679, 14.669], [4.952, 7.138, 19.054], [8.888, 1.805, 20.672], [0.279, 0.322, 15.168], [0.92, 5.303, 20.872], [5.049, 0.055, 21.167], [4.0, 5.277, 18.457], [3.954, 9.825, 13.728], [7.347, 1.465, 17.089], [1.46, 7.157, 15.39], [3.634, 8.809, 20.684], [1.193, 3.591, 15.252], [4.534, 0.098, 18.907], [4.828, 3.476, 19.075], [1.22, 9.556, 13.415], [6.164, 8.806, 20.871], [5.052, 3.554, 21.164], [0.824, 3.464, 17.101], [10.168, 3.544, 19.073], [6.166, 1.803, 20.878], [10.429, 5.359, 17.169], [10.307, 7.055, 21.153], [2.355, 7.99, 13.922], [8.939, 7.058, 22.623], [6.496, 0.053, 22.689], [7.641, 8.806, 22.256], [8.892, 5.307, 20.669], [4.231, 1.196, 14.389], [1.241, 3.555, 22.691], [8.937, 0.058, 22.633], [3.638, 1.802, 20.684], [9.893, 2.0, 17.034], [0.384, 0.14, 17.142], [1.69, 1.509, 17.927], [7.643, 1.804, 22.26], [10.303, 0.058, 21.157], [3.686, 3.55, 22.64], [3.595, 8.663, 18.503], [8.592, 2.1, 18.516], [6.166, 5.306, 20.87], [6.496, 3.558, 22.685], [1.244, 7.052, 22.686], [4.07, 1.425, 16.51], [8.936, 3.557, 22.626], [0.862, 7.243, 17.236], [3.638, 5.301, 20.684], [6.174, 7.251, 16.931], [0.92, 1.806, 20.875], [6.498, 7.057, 22.684], [9.935, 8.728, 17.022], [1.368, 2.922, 13.954], [5.78, 0.121, 16.942], [7.336, 7.123, 15.331], [8.875, 2.694, 12.812], [9.647, 0.063, 18.899], [6.853, 4.754, 11.99], [7.374, 1.829, 15.496], [10.127, 7.111, 19.081], [1.851, 9.225, 17.668], [2.354, 6.999, 12.23], [7.759, 7.441, 12.646], [10.126, 9.908, 13.906], [4.112, 4.506, 11.599], [8.355, 5.078, 12.051], [2.753, 4.135, 11.991], [1.401, 0.409, 14.13], [6.112, 1.075, 14.952]]}, "structure_after_r2SCAN": {"cell_angstrom": [10.5, 10.5, 28.0], "elements": "O O Si O Si O Si O O O O Si O Si O O Si O O O O O O Si O O O O Si O O O Si Si Si O O Si O O Si O Si O O Si Si O O Si O Si Si O Si Si O O O O O O O O O O O Si O O Si Si O O Hf Hf O O O Hf Hf O O O O Hf Hf O Hf O Hf Hf O O O O O O O Hf Hf O O O O O O O O O Hf Hf O O O Hf Hf O O Hf O Hf O O O O Hf O Hf Hf O Hf Hf O O O O O Hf O Hf O O O Be In O In O Be Be O O O O Be Be O O Be O", "tags": "00001100111011010101000000110000100001011011001110101111010001100100101011122122111212212221211121221111211112211212122221222111222112221212122111111111111111111", "positions_angstrom": [[2.664, 7.051, 7.526], [5.564, 3.476, 7.997], [6.219, 0.589, 7.027], [2.446, 10.055, 8.937], [5.712, 2.544, 11.326], [0.189, 10.269, 10.155], [6.163, 3.412, 6.496], [1.375, 8.033, 5.493], [4.49, 8.032, 14.195], [6.521, 6.638, 9.99], [10.385, 7.186, 12.234], [8.824, 4.387, 7.314], [5.374, 5.517, 11.908], [7.812, 8.522, 13.92], [7.292, 1.156, 8.139], [0.998, 5.483, 10.668], [5.41, 6.345, 6.003], [3.994, 6.945, 9.947], [6.736, 7.254, 5.694], [8.776, 1.748, 10.303], [0.376, 8.959, 7.744], [8.032, 5.595, 7.994], [9.531, 3.603, 8.555], [0.558, 3.048, 8.577], [3.46, 4.846, 8.575], [6.916, 9.828, 6.292], [4.832, 2.758, 12.674], [7.041, 3.38, 11.572], [0.179, 8.973, 6.146], [4.008, 6.889, 5.309], [3.392, 2.081, 8.597], [5.607, 4.732, 5.679], [1.352, 4.044, 11.307], [7.649, 8.38, 6.484], [3.836, 6.4, 8.453], [9.908, 4.815, 6.174], [5.872, 1.86, 6.03], [1.186, 6.979, 11.28], [5.21, 6.528, 7.602], [1.274, 7.941, 9.993], [9.415, 0.321, 10.929], [7.77, 8.082, 8.095], [5.262, 6.913, 10.976], [8.989, 6.94, 10.158], [9.162, 8.438, 5.847], [3.307, 0.58, 7.975], [7.829, 6.805, 9.061], [9.59, 0.7, 12.473], [0.406, 3.478, 12.513], [0.934, 4.253, 6.068], [4.691, 3.478, 10.415], [4.21, 3.451, 8.861], [7.465, 0.908, 9.732], [6.656, 9.612, 13.491], [1.043, 9.294, 9.187], [5.191, 9.07, 13.18], [0.987, 2.714, 5.447], [6.05, 1.208, 10.511], [1.383, 4.032, 7.598], [1.86, 5.415, 5.435], [4.829, 0.07, 7.723], [1.189, 3.0, 10.054], [8.076, 10.008, 10.33], [2.594, 0.757, 6.52], [7.766, 3.491, 6.515], [4.401, 9.408, 16.605], [0.278, 0.039, 5.639], [2.464, 6.873, 5.906], [5.207, 8.33, 11.713], [0.528, 1.597, 7.828], [8.908, 6.724, 11.79], [1.073, 1.298, 6.298], [4.83, 6.28, 16.669], [9.239, 9.121, 14.127], [8.724, 5.947, 18.34], [2.14, 9.506, 22.034], [0.67, 9.509, 20.64], [2.41, 4.56, 17.67], [8.64, 9.517, 20.433], [2.142, 2.504, 22.033], [8.485, 9.306, 18.342], [6.804, 9.767, 17.498], [7.464, 7.45, 17.964], [0.994, 0.757, 22.454], [2.278, 2.014, 13.831], [2.141, 6.002, 22.031], [10.058, 4.255, 20.918], [2.272, 7.498, 18.131], [7.394, 6.007, 22.018], [3.439, 7.755, 22.404], [4.804, 7.756, 20.928], [3.361, 2.689, 18.153], [3.438, 0.755, 22.409], [7.469, 4.49, 18.168], [8.013, 3.128, 14.448], [4.722, 7.828, 18.807], [8.641, 2.506, 20.436], [0.136, 0.85, 14.921], [0.673, 6.005, 20.635], [4.802, 0.756, 20.931], [3.746, 5.974, 18.239], [4.108, 10.316, 13.296], [7.172, 2.065, 16.938], [1.569, 7.666, 15.316], [3.386, 9.51, 20.448], [1.136, 4.094, 15.03], [4.302, 0.79, 18.715], [4.602, 4.188, 18.839], [1.322, 9.922, 13.4], [5.916, 9.507, 20.635], [4.805, 4.255, 20.928], [0.618, 4.138, 16.848], [9.965, 4.232, 18.825], [5.918, 2.504, 20.641], [10.213, 6.031, 16.897], [10.059, 7.756, 20.917], [2.514, 8.387, 13.837], [8.691, 7.759, 22.386], [6.248, 0.754, 22.453], [7.393, 9.508, 22.02], [8.644, 6.008, 20.433], [4.235, 1.608, 14.241], [0.994, 4.256, 22.455], [8.689, 0.759, 22.396], [3.39, 2.503, 20.447], [9.702, 2.66, 16.772], [0.182, 0.804, 16.921], [1.506, 2.179, 17.671], [7.396, 2.505, 22.024], [10.056, 0.759, 20.921], [3.438, 4.252, 22.404], [3.339, 9.331, 18.297], [8.423, 2.783, 18.297], [5.918, 6.007, 20.634], [6.249, 4.26, 22.449], [0.996, 7.754, 22.449], [3.972, 2.101, 16.287], [8.689, 4.258, 22.389], [0.648, 7.916, 17.017], [3.39, 6.002, 20.448], [5.907, 7.91, 16.679], [0.672, 2.507, 20.639], [6.25, 7.758, 22.448], [9.713, 9.402, 16.794], [1.42, 3.326, 13.807], [5.574, 0.759, 16.892], [7.19, 7.743, 15.18], [8.922, 2.908, 12.747], [9.452, 0.74, 18.672], [6.926, 4.881, 11.948], [7.229, 2.25, 15.35], [9.897, 7.783, 18.838], [1.627, 9.895, 17.421], [2.425, 7.216, 12.266], [7.809, 7.594, 12.558], [10.16, 10.24, 13.764], [4.208, 4.321, 11.901], [8.418, 5.217, 12.108], [2.747, 4.204, 12.059], [1.38, 0.82, 14.021], [6.064, 1.336, 14.836]]}, "run_times": ["melt and quench of 2 cells with the learned potential PET-MAD, 64 runs (161 atoms): 4,097 to 6,039 s each on 4 vCPUs (AMD EPYC).", "r²SCAN relaxation, 128 runs (161 atoms): 120 to 942 s each on 16 vCPUs (AMD EPYC, Intel Xeon).", "HSE06 single point, 4 runs (161 atoms): 430 to 622 s each on 16 vCPUs (AMD EPYC)."]}